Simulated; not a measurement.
{"formula": "Ba3In2P4", "space_group": "C2/c", "property": "point defect", "of": {"defect": "Cr on In's site"}, "method": {"name": "r²SCAN+rVV10 supercell at one k-point, searched from several starting structures in PBEsol, corrected for its size, and set against HSE06's band edges", "program": "VASP 6.6.1, with our DFT code for the band edges and the permittivity, and pydefect 0.10.1 for the correction", "known_error": "Twenty-nine levels of Ti to Cu, nearly all in tetrahedral semiconductors, were 0.2 eV from measured ones on average, but both in gaps of over 3.5 eV were 0.8 too high; formation energies were 0.5 eV off for Schottky and Frenkel pairs, nearly all in halides, and a like calculation of neutral oxygen vacancies was 0.8 eV off."}, "notes": ["Charges from +3 to −3 were calculated, in a supercell of 54 atoms whose images lie 10.9 Å apart. There, at one mean-value k-point, away from Γ, VASP relaxed 39 defect structures with PBEsol, and then, with r²SCAN+rVV10, the best at each charge that the defect held. A relaxation stops, often at its first step in the second functional, once it is predicted to gain under 4 meV more in the first or 8 meV in the second, and that gain is counted. One that runs out of steps may have up to 50 meV left. The size correction (after Kumagai and Oba) uses a static permittivity of 16 to 21 by axis.", "Where Cr has a partly filled d or f shell, its levels are less sure, since r²SCAN misplaces such a shell.", "The remaining notes are on the crystal's structure and ground state.", "The gap in r²SCAN+rVV10 is typically 20 to 30% too narrow, by our tests."], "caution": "Some of these results are doubtful; see the notes after them.", "structure": {"cell": {"a": 14.012, "b": 10.871, "c": 7.07, "beta": 90.14}, "sites": [["Ba", "4e", 0, 0.0989, 0.25], ["Ba", "8f", 0.1225, 0.3705, 0.5438], ["In", "8f", 0.2037, 0.1224, 0.9158], ["P", "8f", 0.1162, 0.3253, 0.027], ["P", "8f", 0.1581, 0.0854, 0.568]], "relaxed_in": "r²SCAN+rVV10", "starting_structure": "a calculated one from the Materials Project"}, "values": {"host_band_gap_eV": 1.82, "stable_charges": [1, 0, -1, -2], "transition_levels": [{"charges": "+1/0", "above_valence_band_eV": 0.67, "below_conduction_band_eV": 1.15}, {"charges": "0/-1", "above_valence_band_eV": 0.96, "below_conduction_band_eV": 0.86}, {"charges": "-1/-2", "above_valence_band_eV": 1.31, "below_conduction_band_eV": 0.51}], "formation_energy_with_fermi_level_at_valence_band_top_eV": {"+3": 0.58, "+2": 0.23, "+1": 0.16, "0": 0.83, "-1": 1.79, "-2": 3.1, "-3": 5.41}, "formation_energy_with_fermi_level_in_mid_gap_eV": 0.83, "growth_for_these_energies": {"favours_the_defect": "most", "chemical_potentials_from_elements_at_0_K_eV": {"Cr": -0.48, "In": -0.43}, "in_equilibrium_with": ["solid Ba₃InP₃ (structure by analogy)", "solid CrP from the Materials Project"]}, "unpaired_electrons": {"+1": 2, "0": 3, "-1": 4, "-2": 5}, "capture_of_a_carrier": {"charge_before": -1, "captures": "hole", "zero_phonon_line_eV": 0.96, "relaxation_energy_eV": 0.34, "mean_phonon_energy_meV": 26, "huang_rhys_factor": 13.1, "classical_barrier_to_nonradiative_capture_eV": 0.28, "emission_peak_if_radiative_eV": 0.62, "emission_width_at_300_K_eV": 0.33}}, "ground_state": {"method": "r²SCAN+rVV10", "program": "our DFT code", "energy_above_hull_meV_per_atom": 0, "magnetic_order": "none"}, "notes_on_the_results": {"notes": ["Aligned by the mean electrostatic potential, HSE06's valence-band top lies 0.22 eV below r²SCAN+rVV10's, and its conduction-band bottom 0.18 eV above r²SCAN+rVV10's, whose gap is 1.42 eV with the supercell's settings. Unless it is said below, a deep level stays put while those edges move, so its depth changes by that edge's shift.", "At a charge of +1, with two unpaired electrons and 86% of the atoms' spin on one Cr, it has 4 P at 2.30 to 2.36 Å, where In had 4 P at 2.57 to 2.64 Å. At a charge of 0, with three unpaired electrons and 89% of the atoms' spin on one Cr, it has 4 P at 2.37 to 2.51 Å, where In had 4 P at 2.57 to 2.64 Å. At a charge of −1, with four unpaired electrons and 91% of the atoms' spin on one Cr, it has 4 P at 2.45 to 2.64 Å, where In had 4 P at 2.57 to 2.64 Å. At a charge of −2, with five unpaired electrons and 89% of the atoms' spin on one Cr, it has 4 P at 2.52 to 2.71 Å, where In had 4 P at 2.57 to 2.64 Å.", "At a charge of −1 the defect can capture a hole from the valence-band top, which frees 0.96 eV. The atoms then move, by 2.7 amu^½ Å in mass-weighted distance, and give 0.34 eV to phonons, so the emission peaks at 0.62 eV. Of that relaxation, 0.09 eV is the correction for the cell's size, mostly for the ions' polarisation beyond it. The motion and its forces are only those within the cell. By the forces that set off that motion, the phonons' mean energy is 26 meV, and so the Huang–Rhys factor is 13. That makes the band 0.22 eV wide at half its height in the cold, and 0.33 eV at 300 K. The two states' parabolas cross 0.28 eV up, which is the classical barrier to capture without light. Any error in HSE06's gap passes into these energies. Stiff modes rule the phonons' mean energy, so the Huang–Rhys factor is a lower bound. This isn't the light of a transition within Cr's own d or f shells, which wasn't calculated. In our tests in GaN, this method's emission peaks were 0.15 to 0.9 eV too low.", "With the Fermi level less than 0.27 eV below the conduction-band bottom its energy is below zero, so it would form until it had pushed the Fermi level back.", "At a charge of −3, where it isn't stable, the last carriers may be the band's own, which only so small a cell holds near the defect. Only the nearest neighbours are listed, so longer bonds may be left out.", "The remaining notes are on the crystal's structure and ground state.", "Learned potentials relaxed some other structures of this formula and put them higher, and DFT didn't calculate them, so one may still be lower."]}, "run_times": {"this_property": ["Our DFT code, r²SCAN single point (18 atoms, 24 k-points): 9 s on 4 vCPUs (AMD EPYC).", "Our DFT code, r²SCAN single point (18 atoms, 90 k-points): 9 s on 16 vCPUs (AMD EPYC).", "Our DFT code, r²SCAN single point with band energies, 3 runs (18 atoms, 24 k-points): from 9 s (bands at 15 k-points) to 17 s (bands at 58 k-points) on 16 vCPUs (AMD EPYC), summing to 36 s.", "Our DFT code, HSE06 single point with band energies (18 atoms, 30 k-points, bands at 3 k-points): 4.6 min on 32 vCPUs (AMD EPYC).", "Our DFT code, r²SCAN single point with band energies (18 atoms, 36 k-points, bands at 4 k-points): 23 s on 4 vCPUs (AMD EPYC).", "Our DFT code, r²SCAN DFPT Γ-point phonons, permittivity and Born charges with their ground state (18 atoms, 30 k-points, further k-points of its own for the field's response): 2.4 min on 16 vCPUs (AMD EPYC).", "pydefect, finite-size charge corrections, 41 runs: 2 to 3 s each on 4 vCPUs, summing to 91 s.", "Its runs, timed or not, include those on the perfect crystal, and any on an element, but not those behind its hull of competing phases."]}}